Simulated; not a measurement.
{"series": "HfO2 with 2 Y on cation sites and 1 anion vacancy, in a cell of 32 formula units, as a (001) film", "what_changes": "the strain", "about": "These values are gathered from the members' own records, and the series may have further members that aren't given here. A pair of members is compared in the methods that have both. The methods disagree on it if two put it in opposite orders, each by more than any stated margin, and it's otherwise too close to tell if one is within that margin. Signs are counted likewise. A percentage is null where the mean size is within the margin. Agreement between methods doesn't show that they're right.", "quantities": [{"quantity": "the monoclinic (P2₁/c) phase's energy over that of the polar phase in the film's named orientation, in meV per formula unit", "methods_and_checks": ["DFT, from structures that the learned potential PET-MAD proposed. Each semilocal functional has its own relaxations, and any other method is a single point on those of r²SCAN+rVV10. A film is a bulk cell, strained from its own composition's stress-free polar phase. This phase takes its lowest orientation on that plane in r²SCAN+rVV10, while the polar one that it's set against isn't turned. The other methods mostly keep that orientation, which needn't be their lowest. The nearest checks against measurements follow, for r²SCAN+rVV10. The tetragonal phase's energy over the monoclinic's at 0 K, against the heats of that change in hot HfO2 and ZrO2: 28% too high on 2 values (mark 30%); the change is 98% off. This missed our marks. Whether the dopants with which one lab found a high remanent polarisation (Y, La, Sr, Ba, Nd, Sm and Er) favour polar over monoclinic HfO2, at 6.25%, more than those with a low one (Al, Ga, In, Mg, Co and Ni): 42 of 42 pairs go the right way. This met our marks. The order within either group wasn't tested. Which way HfO2's phases move with more Y, Sr, Ba, Mg or Ce, against experiment: 5 of 6 go the right way. This met our marks. The wrong one is Mg's."], "members": [{"member": "-3%", "r²SCAN+rVV10": -22.7, "r²SCAN": -38.3, "PBEsol": -36.8, "LDA": -24.9, "HSE06": -42.6}, {"member": "-2%", "r²SCAN+rVV10": -22.3, "r²SCAN": -37.5, "PBEsol": -36.9, "LDA": -25.3, "HSE06": -42.2}, {"member": "-1%", "r²SCAN+rVV10": -24.0, "r²SCAN": -38.7, "PBEsol": -39.0, "LDA": -27.9, "HSE06": -43.8}, {"member": "0%", "r²SCAN+rVV10": -27.4, "r²SCAN": -41.3, "PBEsol": -42.8, "LDA": -32.5, "HSE06": -47.0}, {"member": "1%", "r²SCAN+rVV10": -31.9, "r²SCAN": -44.7, "PBEsol": -47.6, "LDA": -38.5, "HSE06": -51.0}, {"member": "2%", "r²SCAN+rVV10": -64.5, "r²SCAN": -80.9, "PBEsol": -79.8, "LDA": -69.6, "HSE06": -82.6}, {"member": "3%", "note": "The polar phase isn't kept in r²SCAN.", "r²SCAN+rVV10": -98.6, "PBEsol": -112.6, "LDA": -106.1, "HSE06": -113.6}], "agreement": {"margin": 2.0, "all methods": {"on_each_member's_sign": {"agree": 7, "disagree": 0}, "on_each_pair's_order": {"agree": 18, "disagree": 0, "too_close_to_tell": 3}}, "PBEsol against r²SCAN+rVV10": {"on_each_member's_sign": {"agree": 7, "disagree": 0}, "on_each_pair's_order": {"agree": 18, "disagree": 0, "too_close_to_tell": 3}, "mean_difference": -14.9, "mean_absolute_difference_as_percent_of_the_mean_size": 35.7, "mean_absolute_difference_in_changes_between_members_as_percent_of_their_mean_size": 2.6}, "LDA against r²SCAN+rVV10": {"on_each_member's_sign": {"agree": 7, "disagree": 0}, "on_each_pair's_order": {"agree": 18, "disagree": 0, "too_close_to_tell": 3}, "mean_difference": -4.77, "mean_absolute_difference_as_percent_of_the_mean_size": 11.5, "mean_absolute_difference_in_changes_between_members_as_percent_of_their_mean_size": 7.6}, "HSE06 against r²SCAN+rVV10": {"on_each_member's_sign": {"agree": 7, "disagree": 0}, "on_each_pair's_order": {"agree": 18, "disagree": 0, "too_close_to_tell": 3}, "mean_difference": -18.8, "mean_absolute_difference_as_percent_of_the_mean_size": 45.1, "mean_absolute_difference_in_changes_between_members_as_percent_of_their_mean_size": 5.9}, "r²SCAN against r²SCAN+rVV10": {"on_each_member's_sign": {"agree": 6, "disagree": 0}, "on_each_pair's_order": {"agree": 12, "disagree": 0, "too_close_to_tell": 3}, "mean_difference": -14.8, "mean_absolute_difference_as_percent_of_the_mean_size": 46.0, "mean_absolute_difference_in_changes_between_members_as_percent_of_their_mean_size": 9.8}}}, {"quantity": "the tetragonal (P4₂/nmc) phase's energy over that of the polar phase in the film's named orientation, in meV per formula unit", "methods_and_checks": ["DFT, from structures that the learned potential PET-MAD proposed. Each semilocal functional has its own relaxations, and any other method is a single point on those of r²SCAN+rVV10. A film is a bulk cell, strained from its own composition's stress-free polar phase. This phase takes its lowest orientation on that plane in r²SCAN+rVV10, while the polar one that it's set against isn't turned. The other methods mostly keep that orientation, which needn't be their lowest. The nearest checks against measurements follow, for r²SCAN+rVV10. The tetragonal phase's energy over the monoclinic's at 0 K, against the heats of that change in hot HfO2 and ZrO2: 28% too high on 2 values (mark 30%); the change is 98% off. This missed our marks. Whether the dopants with which one lab found a high remanent polarisation (Y, La, Sr, Ba, Nd, Sm and Er) favour polar over monoclinic HfO2, at 6.25%, more than those with a low one (Al, Ga, In, Mg, Co and Ni): 42 of 42 pairs go the right way. This met our marks. The order within either group wasn't tested. Which way HfO2's phases move with more Y, Sr, Ba, Mg or Ce, against experiment: 5 of 6 go the right way. This met our marks. The wrong one is Mg's."], "members": [{"member": "-3%", "r²SCAN+rVV10": 13.4, "r²SCAN": 18.4, "PBEsol": 10.4, "LDA": -3.1, "HSE06": 3.6}, {"member": "-2%", "r²SCAN+rVV10": 33.8, "r²SCAN": 39.7, "PBEsol": 29.7, "LDA": 15.8, "HSE06": 27.7}, {"member": "-1%", "note": "Its own record lists a doubt. Of the Hf and Zr that could have eight bonds in the tetragonal cell, fewer keep them in r²SCAN (42%) than in r²SCAN+rVV10 (95%). So that cell has distorted there, and part of the difference between the functionals is one of structure.", "r²SCAN+rVV10": 43.1, "PBEsol": 39.6, "LDA": 28.9, "HSE06": 38.7}, {"member": "0%", "note": "Its own record lists a doubt. The cell that is listed as tetragonal is so only on average. It has distorted with the cell's own period, and only 19% of the Hf and Zr that could have eight bonds keep them. An undistorted tetragonal phase would lie higher.", "r²SCAN+rVV10": 46.0, "r²SCAN": 45.4, "PBEsol": 41.3, "LDA": 39.1, "HSE06": 40.2}, {"member": "1%", "note": "Its own record lists a doubt. The cell that is listed as tetragonal is so only on average. It has distorted with the cell's own period, and only 19% of the Hf and Zr that could have eight bonds keep them. An undistorted tetragonal phase would lie higher.", "r²SCAN+rVV10": 38.2, "r²SCAN": 29.2, "PBEsol": 31.2, "LDA": 38.7, "HSE06": 26.8}, {"member": "2%", "note": "Its own record lists a doubt. The cell that is listed as tetragonal is so only on average. It has distorted with the cell's own period, and only 11% of the Hf and Zr that could have eight bonds keep them. An undistorted tetragonal phase would lie higher.", "r²SCAN+rVV10": 20.9, "r²SCAN": 9.7, "PBEsol": 14.0, "LDA": 24.7, "HSE06": 8.3}, {"member": "3%", "note": "The polar phase isn't kept in r²SCAN. Its own record lists a doubt. The cell that is listed as tetragonal is so only on average. It has distorted with the cell's own period, and only 8% of the Hf and Zr that could have eight bonds keep them. An undistorted tetragonal phase would lie higher.", "r²SCAN+rVV10": -0.6, "PBEsol": -7.5, "LDA": 5.2, "HSE06": -14.3}]}, {"quantity": "the best-oriented polar phase's energy over that of the polar phase in the film's named orientation, in meV per formula unit", "methods_and_checks": ["DFT, from structures that the learned potential PET-MAD proposed. Each semilocal functional has its own relaxations, and any other method is a single point on those of r²SCAN+rVV10. A film is a bulk cell, strained from its own composition's stress-free polar phase. This phase takes its lowest orientation on that plane in r²SCAN+rVV10, while the polar one that it's set against isn't turned. The other methods mostly keep that orientation, which needn't be their lowest. The nearest checks against measurements follow, for r²SCAN+rVV10. The tetragonal phase's energy over the monoclinic's at 0 K, against the heats of that change in hot HfO2 and ZrO2: 28% too high on 2 values (mark 30%); the change is 98% off. This missed our marks. Whether the dopants with which one lab found a high remanent polarisation (Y, La, Sr, Ba, Nd, Sm and Er) favour polar over monoclinic HfO2, at 6.25%, more than those with a low one (Al, Ga, In, Mg, Co and Ni): 42 of 42 pairs go the right way. This met our marks. The order within either group wasn't tested. Which way HfO2's phases move with more Y, Sr, Ba, Mg or Ce, against experiment: 5 of 6 go the right way. This met our marks. The wrong one is Mg's."], "members": [{"member": "-3%", "r²SCAN+rVV10": -63.6, "r²SCAN": -61.5, "PBEsol": -60.3, "LDA": -63.2, "HSE06": -71.5}, {"member": "-2%", "r²SCAN+rVV10": -24.8, "r²SCAN": -23.8, "PBEsol": -23.8, "LDA": -25.2, "HSE06": -33.8}, {"member": "-1%", "r²SCAN+rVV10": 0.0, "r²SCAN": 0.0, "PBEsol": 0.0, "LDA": 0.0, "HSE06": 0.0}, {"member": "0%", "r²SCAN+rVV10": 0.0, "r²SCAN": 0.0, "PBEsol": 0.0, "LDA": 0.0, "HSE06": 0.0}, {"member": "1%", "r²SCAN+rVV10": -5.9, "r²SCAN": -5.7, "PBEsol": -5.4, "LDA": -5.4, "HSE06": -2.9}, {"member": "2%", "r²SCAN+rVV10": -15.8, "r²SCAN": -15.6, "PBEsol": -14.4, "LDA": -14.4, "HSE06": -12.2}, {"member": "3%", "note": "The polar phase isn't kept in r²SCAN.", "r²SCAN+rVV10": -27.3, "PBEsol": -24.9, "LDA": -25.1, "HSE06": -23.5}], "agreement": {"margin": 2.0, "all methods": {"on_each_member's_sign": {"agree": 5, "disagree": 0, "too_close_to_tell": 2}, "on_each_pair's_order": {"agree": 19, "disagree": 1, "too_close_to_tell": 1}}, "PBEsol against r²SCAN+rVV10": {"on_each_member's_sign": {"agree": 5, "disagree": 0, "too_close_to_tell": 2}, "on_each_pair's_order": {"agree": 19, "disagree": 0, "too_close_to_tell": 2}, "mean_difference": 1.23, "mean_absolute_difference_as_percent_of_the_mean_size": 6.3, "mean_absolute_difference_in_changes_between_members_as_percent_of_their_mean_size": 5.9}, "LDA against r²SCAN+rVV10": {"on_each_member's_sign": {"agree": 5, "disagree": 0, "too_close_to_tell": 2}, "on_each_pair's_order": {"agree": 19, "disagree": 0, "too_close_to_tell": 2}, "mean_difference": 0.586, "mean_absolute_difference_as_percent_of_the_mean_size": 3.6, "mean_absolute_difference_in_changes_between_members_as_percent_of_their_mean_size": 4.2}, "HSE06 against r²SCAN+rVV10": {"on_each_member's_sign": {"agree": 5, "disagree": 0, "too_close_to_tell": 2}, "on_each_pair's_order": {"agree": 19, "disagree": 1, "too_close_to_tell": 1}, "mean_difference": -0.929, "mean_absolute_difference_as_percent_of_the_mean_size": 19.9, "mean_absolute_difference_in_changes_between_members_as_percent_of_their_mean_size": 24.4}, "r²SCAN against r²SCAN+rVV10": {"on_each_member's_sign": {"agree": 4, "disagree": 0, "too_close_to_tell": 2}, "on_each_pair's_order": {"agree": 14, "disagree": 0, "too_close_to_tell": 1}, "mean_difference": 0.583, "mean_absolute_difference_as_percent_of_the_mean_size": 3.2, "mean_absolute_difference_in_changes_between_members_as_percent_of_their_mean_size": 3.4}}}, {"quantity": "the polar phase's gap, in eV", "methods_and_checks": ["DFT, from structures that the learned potential PET-MAD proposed. Each semilocal functional has its own relaxations, and any other method is a single point on those of r²SCAN+rVV10. A film is a bulk cell, strained from its own composition's stress-free polar phase. The gap counts a defect's level. The nearest checks against measurements follow. The HSE06 gap, against a film of Hf0.5Zr0.5O2: 6% too high on 1 value (mark 10%). This met our marks."], "members": [{"member": "-3%", "r²SCAN+rVV10": 3.78, "r²SCAN": 3.87, "PBEsol": 3.36, "LDA": 3.32, "HSE06": 4.89}, {"member": "-2%", "r²SCAN+rVV10": 3.8, "r²SCAN": 3.9, "PBEsol": 3.4, "LDA": 3.35, "HSE06": 4.92}, {"member": "-1%", "r²SCAN+rVV10": 3.82, "r²SCAN": 3.91, "PBEsol": 3.42, "LDA": 3.37, "HSE06": 4.94}, {"member": "0%", "r²SCAN+rVV10": 3.82, "r²SCAN": 3.91, "PBEsol": 3.42, "LDA": 3.38, "HSE06": 4.94}, {"member": "1%", "r²SCAN+rVV10": 3.82, "r²SCAN": 3.91, "PBEsol": 3.43, "LDA": 3.38, "HSE06": 4.94}, {"member": "2%", "r²SCAN+rVV10": 3.83, "r²SCAN": 3.93, "PBEsol": 3.44, "LDA": 3.38, "HSE06": 4.95}, {"member": "3%", "note": "The polar phase isn't kept in r²SCAN.", "r²SCAN+rVV10": 3.86, "PBEsol": 3.48, "LDA": 3.39, "HSE06": 4.99}], "agreement": {"margin": 0.03, "all methods": {"on_each_member's_sign": {"agree": 7, "disagree": 0}, "on_each_pair's_order": {"agree": 6, "disagree": 0, "too_close_to_tell": 15}}, "PBEsol against r²SCAN+rVV10": {"on_each_member's_sign": {"agree": 7, "disagree": 0}, "on_each_pair's_order": {"agree": 9, "disagree": 0, "too_close_to_tell": 12}, "mean_difference": -0.397, "mean_absolute_difference_as_percent_of_the_mean_size": 10.4, "mean_absolute_difference_in_changes_between_members_as_percent_of_their_mean_size": null}, "LDA against r²SCAN+rVV10": {"on_each_member's_sign": {"agree": 7, "disagree": 0}, "on_each_pair's_order": {"agree": 6, "disagree": 0, "too_close_to_tell": 15}, "mean_difference": -0.451, "mean_absolute_difference_as_percent_of_the_mean_size": 11.8, "mean_absolute_difference_in_changes_between_members_as_percent_of_their_mean_size": null}, "HSE06 against r²SCAN+rVV10": {"on_each_member's_sign": {"agree": 7, "disagree": 0}, "on_each_pair's_order": {"agree": 9, "disagree": 0, "too_close_to_tell": 12}, "mean_difference": 1.12, "mean_absolute_difference_as_percent_of_the_mean_size": 29.3, "mean_absolute_difference_in_changes_between_members_as_percent_of_their_mean_size": null}, "r²SCAN against r²SCAN+rVV10": {"on_each_member's_sign": {"agree": 6, "disagree": 0}, "on_each_pair's_order": {"agree": 4, "disagree": 0, "too_close_to_tell": 11}, "mean_difference": 0.0933, "mean_absolute_difference_as_percent_of_the_mean_size": 2.4, "mean_absolute_difference_in_changes_between_members_as_percent_of_their_mean_size": null}}}, {"quantity": "the barrier to uniform reversal by the tetragonal structure, in meV per formula unit", "methods_and_checks": ["DFT, from structures that the learned potential PET-MAD proposed. Each semilocal functional has its own relaxations, and any other method is a single point on those of r²SCAN+rVV10. A film is a bulk cell, strained from its own composition's stress-free polar phase. A barrier is its top over the starting state, so it leaves out the larger climb from any lower structure on the way. Barriers have no measured values. The nearest checks against measurements follow, for r²SCAN+rVV10. The steepest slope of a uniform reversal's energy against its polarisation, on the route where it's least, against the coercive fields along c of (111) HfO2 films with Ce, Y or Zr: 7.7 times as large on 5 values (mark 50%). This missed our marks. Films switch by nuclei and moving walls."], "members": [{"member": "-3%", "r²SCAN+rVV10": 69.7, "r²SCAN": 70.9, "PBEsol": 62.3, "LDA": 56.8, "HSE06": 61.2}, {"member": "-2%", "r²SCAN+rVV10": 62.5, "r²SCAN": 62.6, "PBEsol": 56.7, "LDA": 54.5, "HSE06": 55.6}, {"member": "-1%", "r²SCAN+rVV10": 69.7, "r²SCAN": 70.7, "PBEsol": 64.0, "LDA": 59.9, "HSE06": 63.8}, {"member": "0%", "r²SCAN+rVV10": 70.6, "r²SCAN": 71.0, "PBEsol": 65.8, "LDA": 63.1, "HSE06": 66.2}, {"member": "1%", "note": "Its own record lists a doubt. In r²SCAN the band by the tetragonal structure settled on another way than in r²SCAN+rVV10, so its top (65.4 meV per formula unit) isn't counted as this route's barrier.", "r²SCAN+rVV10": 70.7, "PBEsol": 66.9, "LDA": 66.2, "HSE06": 68.0}, {"member": "2%", "note": "Its own record lists a doubt. In r²SCAN the band by the tetragonal structure falls into another phase, and has its top between two forms of that, so its top (47.6 meV per formula unit) isn't counted as this route's barrier. In PBEsol the band by the tetragonal structure falls into another phase, and has its top between two forms of that, so its top (50.3 meV per formula unit) isn't counted as this route's barrier.", "r²SCAN+rVV10": 58.3, "LDA": 60.9, "HSE06": 50.1}, {"member": "3%", "note": "No value, for a reason that its own record gives."}], "agreement": {"margin": 2.0, "all methods": {"on_each_member's_sign": {"agree": 6, "disagree": 0}, "on_each_pair's_order": {"agree": 6, "disagree": 2, "too_close_to_tell": 7}}, "LDA against r²SCAN+rVV10": {"on_each_member's_sign": {"agree": 6, "disagree": 0}, "on_each_pair's_order": {"agree": 6, "disagree": 2, "too_close_to_tell": 7}, "mean_difference": -6.68, "mean_absolute_difference_as_percent_of_the_mean_size": 11.3, "mean_absolute_difference_in_changes_between_members_as_percent_of_their_mean_size": 108.8}, "HSE06 against r²SCAN+rVV10": {"on_each_member's_sign": {"agree": 6, "disagree": 0}, "on_each_pair's_order": {"agree": 9, "disagree": 0, "too_close_to_tell": 6}, "mean_difference": -6.1, "mean_absolute_difference_as_percent_of_the_mean_size": 9.1, "mean_absolute_difference_in_changes_between_members_as_percent_of_their_mean_size": 48.0}, "PBEsol against r²SCAN+rVV10": {"on_each_member's_sign": {"agree": 5, "disagree": 0}, "on_each_pair's_order": {"agree": 4, "disagree": 0, "too_close_to_tell": 6}, "mean_difference": -5.5, "mean_absolute_difference_as_percent_of_the_mean_size": 8.0, "mean_absolute_difference_in_changes_between_members_as_percent_of_their_mean_size": 47.4}, "r²SCAN against r²SCAN+rVV10": {"on_each_member's_sign": {"agree": 4, "disagree": 0}, "on_each_pair's_order": {"agree": 3, "disagree": 0, "too_close_to_tell": 3}, "mean_difference": 0.675, "mean_absolute_difference_as_percent_of_the_mean_size": 1.0, "mean_absolute_difference_in_changes_between_members_as_percent_of_their_mean_size": 16.0}}}, {"quantity": "the barrier to uniform reversal across the cation planes, in meV per formula unit", "methods_and_checks": ["DFT, from structures that the learned potential PET-MAD proposed. Each semilocal functional has its own relaxations, and any other method is a single point on those of r²SCAN+rVV10. A film is a bulk cell, strained from its own composition's stress-free polar phase. A barrier is its top over the starting state, so it leaves out the larger climb from any lower structure on the way. Barriers have no measured values. The nearest checks against measurements follow, for r²SCAN+rVV10. The steepest slope of a uniform reversal's energy against its polarisation, on the route where it's least, against the coercive fields along c of (111) HfO2 films with Ce, Y or Zr: 7.7 times as large on 5 values (mark 50%). This missed our marks. Films switch by nuclei and moving walls."], "members": [{"member": "-3%", "r²SCAN+rVV10": 126.8, "r²SCAN": 135.8, "PBEsol": 124.8, "LDA": 124.0, "HSE06": 143.2}, {"member": "-2%", "r²SCAN+rVV10": 145.3, "r²SCAN": 156.2, "PBEsol": 142.9, "LDA": 140.6, "HSE06": 164.6}, {"member": "-1%", "r²SCAN+rVV10": 163.5, "r²SCAN": 173.1, "PBEsol": 162.5, "LDA": 156.4, "HSE06": 187.3}, {"member": "0%", "r²SCAN+rVV10": 166.5, "r²SCAN": 178.1, "PBEsol": 166.9, "LDA": 164.8, "HSE06": 194.0}, {"member": "1%", "r²SCAN+rVV10": 167.1, "r²SCAN": 181.4, "PBEsol": 167.5, "LDA": 161.8, "HSE06": 198.1}, {"member": "2%", "r²SCAN+rVV10": 167.9, "r²SCAN": 185.7, "PBEsol": 168.0, "LDA": 157.7, "HSE06": 202.3}, {"member": "3%", "note": "The polar phase isn't kept in r²SCAN.", "r²SCAN+rVV10": 171.6, "PBEsol": 171.1, "LDA": 154.9, "HSE06": 209.9}], "agreement": {"margin": 2.0, "all methods": {"on_each_member's_sign": {"agree": 7, "disagree": 0}, "on_each_pair's_order": {"agree": 13, "disagree": 6, "too_close_to_tell": 2}}, "PBEsol against r²SCAN+rVV10": {"on_each_member's_sign": {"agree": 7, "disagree": 0}, "on_each_pair's_order": {"agree": 18, "disagree": 0, "too_close_to_tell": 3}, "mean_difference": -0.714, "mean_absolute_difference_as_percent_of_the_mean_size": 0.6, "mean_absolute_difference_in_changes_between_members_as_percent_of_their_mean_size": 7.8}, "LDA against r²SCAN+rVV10": {"on_each_member's_sign": {"agree": 7, "disagree": 0}, "on_each_pair's_order": {"agree": 13, "disagree": 3, "too_close_to_tell": 5}, "mean_difference": -6.93, "mean_absolute_difference_as_percent_of_the_mean_size": 4.4, "mean_absolute_difference_in_changes_between_members_as_percent_of_their_mean_size": 34.0}, "HSE06 against r²SCAN+rVV10": {"on_each_member's_sign": {"agree": 7, "disagree": 0}, "on_each_pair's_order": {"agree": 18, "disagree": 0, "too_close_to_tell": 3}, "mean_difference": 27.2, "mean_absolute_difference_as_percent_of_the_mean_size": 17.2, "mean_absolute_difference_in_changes_between_members_as_percent_of_their_mean_size": 56.3}, "r²SCAN against r²SCAN+rVV10": {"on_each_member's_sign": {"agree": 6, "disagree": 0}, "on_each_pair's_order": {"agree": 12, "disagree": 0, "too_close_to_tell": 3}, "mean_difference": 12.2, "mean_absolute_difference_as_percent_of_the_mean_size": 7.8, "mean_absolute_difference_in_changes_between_members_as_percent_of_their_mean_size": 21.5}}}, {"quantity": "the barrier on the lowest free path found, in meV per formula unit", "methods_and_checks": ["DFT, from structures that the learned potential PET-MAD proposed. Each semilocal functional has its own relaxations, and any other method is a single point on those of r²SCAN+rVV10. A film is a bulk cell, strained from its own composition's stress-free polar phase. A barrier is its top over the starting state, so it leaves out the larger climb from any lower structure on the way. On a free path the rows of atoms needn't reverse in step, so its barrier depends on the cell's size. The main method is r²SCAN+rVV10. The other methods have only the saddle that is highest in the main one. Barriers have no measured values. The nearest checks against measurements follow, for r²SCAN+rVV10. The steepest slope of a uniform reversal's energy against its polarisation, on the route where it's least, against the coercive fields along c of (111) HfO2 films with Ce, Y or Zr: 7.7 times as large on 5 values (mark 50%). This missed our marks. Films switch by nuclei and moving walls."], "members": [{"member": "-3%", "note": "Its own record lists a doubt. In PET-MAD the free path passes through a structure 38 meV per formula unit below both polar states. The barrier that is given counts from the start, and the climb out of that structure is larger.", "r²SCAN+rVV10": 26.3, "r²SCAN": 25.8, "PBEsol": 24.7, "LDA": 28.0, "HSE06": 27.8}, {"member": "-2%", "note": "Its own record lists a doubt. In PET-MAD the free path passes through a structure 39 meV per formula unit below both polar states. The barrier that is given counts from the start, and the climb out of that structure is larger.", "r²SCAN+rVV10": 30.4, "r²SCAN": 29.6, "PBEsol": 28.1, "LDA": 31.4, "HSE06": 31.5}, {"member": "-1%", "note": "Its own record lists a doubt. In PET-MAD the free path passes through a structure 39 meV per formula unit below both polar states. The barrier that is given counts from the start, and the climb out of that structure is larger.", "r²SCAN+rVV10": 32.9, "r²SCAN": 32.0, "PBEsol": 30.2, "LDA": 33.3, "HSE06": 33.7}, {"member": "0%", "note": "Its own record lists a doubt. In PET-MAD the free path passes through a structure 40 meV per formula unit below both polar states. The barrier that is given counts from the start, and the climb out of that structure is larger.", "r²SCAN+rVV10": 34.4, "r²SCAN": 33.6, "PBEsol": 31.3, "LDA": 34.1, "HSE06": 35.0}, {"member": "1%", "note": "Its own record lists a doubt. In PET-MAD the free path passes through a structure 38 meV per formula unit below both polar states. The barrier that is given counts from the start, and the climb out of that structure is larger.", "r²SCAN+rVV10": 23.7, "r²SCAN": 16.7, "PBEsol": 20.7, "LDA": 28.7, "HSE06": 16.8}, {"member": "2%", "note": "Its rows are in step at its top. Its own record lists a doubt. In PET-MAD the free path passes through a structure 75 meV per formula unit below both polar states. The barrier that is given counts from the start, and the climb out of that structure is larger. The structure found as the free path's top lies no higher than an end of its path in HSE06 (-1.9 meV per formula unit), so it's no top there, and isn't given as a barrier. r²SCAN+rVV10 found no saddle near the free path's top, which was only relaxed across PET-MAD's path, and wasn't relaxed in other functionals. The free path's top lies at 0.29 eV a cell in PET-MAD and 0.30 in r²SCAN+rVV10, where an atom has moved 0.72 Å from the path. So the search is a poor guide here, and it wasn't tested that this saddle still joins the two states.", "r²SCAN+rVV10": 9.5}, {"member": "3%", "note": "The polar phase isn't kept in r²SCAN. Its rows are in step at its top. Not every route had a reversed state to search towards. Its own record lists a doubt. In PET-MAD the free path passes through a structure 106 meV per formula unit below both polar states. The barrier that is given counts from the start, and the climb out of that structure is larger.", "r²SCAN+rVV10": 18.5, "PBEsol": 15.9, "LDA": 21.4, "HSE06": 13.7}], "agreement": {"margin": 2.0, "all methods": {"on_each_member's_sign": {"agree": 6, "disagree": 0}, "on_each_pair's_order": {"agree": 12, "disagree": 0, "too_close_to_tell": 3}}, "PBEsol against r²SCAN+rVV10": {"on_each_member's_sign": {"agree": 6, "disagree": 0}, "on_each_pair's_order": {"agree": 14, "disagree": 0, "too_close_to_tell": 1}, "mean_difference": -2.55, "mean_absolute_difference_as_percent_of_the_mean_size": 9.2, "mean_absolute_difference_in_changes_between_members_as_percent_of_their_mean_size": 8.7}, "LDA against r²SCAN+rVV10": {"on_each_member's_sign": {"agree": 6, "disagree": 0}, "on_each_pair's_order": {"agree": 12, "disagree": 0, "too_close_to_tell": 3}, "mean_difference": 1.78, "mean_absolute_difference_as_percent_of_the_mean_size": 6.8, "mean_absolute_difference_in_changes_between_members_as_percent_of_their_mean_size": 31.2}, "HSE06 against r²SCAN+rVV10": {"on_each_member's_sign": {"agree": 6, "disagree": 0}, "on_each_pair's_order": {"agree": 14, "disagree": 0, "too_close_to_tell": 1}, "mean_difference": -1.28, "mean_absolute_difference_as_percent_of_the_mean_size": 9.4, "mean_absolute_difference_in_changes_between_members_as_percent_of_their_mean_size": 53.9}, "r²SCAN against r²SCAN+rVV10": {"on_each_member's_sign": {"agree": 5, "disagree": 0}, "on_each_pair's_order": {"agree": 9, "disagree": 0, "too_close_to_tell": 1}, "mean_difference": -2.0, "mean_absolute_difference_as_percent_of_the_mean_size": 6.8, "mean_absolute_difference_in_changes_between_members_as_percent_of_their_mean_size": 46.8}}}, {"quantity": "the polarisation that reverses by the tetragonal structure, in μC/cm²", "methods_and_checks": ["DFT, from structures that the learned potential PET-MAD proposed. Each semilocal functional has its own relaxations, and any other method is a single point on those of r²SCAN+rVV10. A film is a bulk cell, strained from its own composition's stress-free polar phase. The nearest checks against measurements follow, for r²SCAN+rVV10. The polarisation by the tetragonal route, against spontaneous ones inferred from Y-doped HfO2 films: 12% off on 3 values (mark 20%). This met our marks. That polarisation, against √3 times the remanent one of (111) HfO2 films with Ce, Y or Zr: 2.1 times as large on 5 values (mark 20%); the changes are 46% off; 2 of 2 go the right way. This missed our marks. A remanent value counts only the part of a film that is polar and switches."], "members": [{"member": "-3%", "r²SCAN+rVV10": 57.2, "r²SCAN": 56.0, "PBEsol": 57.4, "LDA": 58.6}, {"member": "-2%", "r²SCAN+rVV10": 54.4, "r²SCAN": 53.2, "PBEsol": 54.7, "LDA": 56.2}, {"member": "-1%", "r²SCAN+rVV10": 51.8, "r²SCAN": 50.3, "PBEsol": 52.2, "LDA": 53.9}, {"member": "0%", "r²SCAN+rVV10": 49.0, "r²SCAN": 47.4, "PBEsol": 49.5, "LDA": 51.7}, {"member": "1%", "r²SCAN+rVV10": 46.0, "r²SCAN": 44.0, "PBEsol": 46.6, "LDA": 49.2}, {"member": "2%", "r²SCAN+rVV10": 42.2, "r²SCAN": 39.8, "PBEsol": 42.9, "LDA": 46.4}, {"member": "3%", "note": "The polar phase isn't kept in r²SCAN.", "r²SCAN+rVV10": 37.3, "PBEsol": 38.0, "LDA": 42.7}], "agreement": {"margin": 0.3, "all methods": {"on_each_member's_sign": {"agree": 7, "disagree": 0}, "on_each_pair's_order": {"agree": 21, "disagree": 0}}, "PBEsol against r²SCAN+rVV10": {"on_each_member's_sign": {"agree": 7, "disagree": 0}, "on_each_pair's_order": {"agree": 21, "disagree": 0}, "mean_difference": 0.486, "mean_absolute_difference_as_percent_of_the_mean_size": 1.0, "mean_absolute_difference_in_changes_between_members_as_percent_of_their_mean_size": 2.8}, "LDA against r²SCAN+rVV10": {"on_each_member's_sign": {"agree": 7, "disagree": 0}, "on_each_pair's_order": {"agree": 21, "disagree": 0}, "mean_difference": 2.97, "mean_absolute_difference_as_percent_of_the_mean_size": 6.2, "mean_absolute_difference_in_changes_between_members_as_percent_of_their_mean_size": 19.9}, "r²SCAN against r²SCAN+rVV10": {"on_each_member's_sign": {"agree": 6, "disagree": 0}, "on_each_pair's_order": {"agree": 15, "disagree": 0}, "mean_difference": -1.65, "mean_absolute_difference_as_percent_of_the_mean_size": 3.3, "mean_absolute_difference_in_changes_between_members_as_percent_of_their_mean_size": 8.3}}}, {"quantity": "the polarisation that reverses across the cation planes, in μC/cm²", "methods_and_checks": ["DFT, from structures that the learned potential PET-MAD proposed. Each semilocal functional has its own relaxations, and any other method is a single point on those of r²SCAN+rVV10. A film is a bulk cell, strained from its own composition's stress-free polar phase. The nearest checks against measurements follow, for r²SCAN+rVV10. The polarisation by the tetragonal route, against spontaneous ones inferred from Y-doped HfO2 films: 12% off on 3 values (mark 20%). This met our marks. That polarisation, against √3 times the remanent one of (111) HfO2 films with Ce, Y or Zr: 2.1 times as large on 5 values (mark 20%); the changes are 46% off; 2 of 2 go the right way. This missed our marks. A remanent value counts only the part of a film that is polar and switches."], "members": [{"member": "-3%", "r²SCAN+rVV10": 66.4, "r²SCAN": 67.1, "PBEsol": 66.5, "LDA": 67.5}, {"member": "-2%", "r²SCAN+rVV10": 66.7, "r²SCAN": 67.5, "PBEsol": 66.7, "LDA": 67.3}, {"member": "-1%", "r²SCAN+rVV10": 67.0, "r²SCAN": 67.9, "PBEsol": 66.9, "LDA": 67.1}, {"member": "0%", "r²SCAN+rVV10": 67.5, "r²SCAN": 68.6, "PBEsol": 67.2, "LDA": 67.0}, {"member": "1%", "r²SCAN+rVV10": 68.3, "r²SCAN": 69.7, "PBEsol": 67.9, "LDA": 67.2}, {"member": "2%", "r²SCAN+rVV10": 69.9, "r²SCAN": 71.8, "PBEsol": 69.3, "LDA": 67.7}, {"member": "3%", "note": "The polar phase isn't kept in r²SCAN.", "r²SCAN+rVV10": 73.0, "PBEsol": 72.5, "LDA": 69.3}], "agreement": {"margin": 0.3, "all methods": {"on_each_member's_sign": {"agree": 7, "disagree": 0}, "on_each_pair's_order": {"agree": 10, "disagree": 2, "too_close_to_tell": 9}}, "PBEsol against r²SCAN+rVV10": {"on_each_member's_sign": {"agree": 7, "disagree": 0}, "on_each_pair's_order": {"agree": 18, "disagree": 0, "too_close_to_tell": 3}, "mean_difference": -0.257, "mean_absolute_difference_as_percent_of_the_mean_size": 0.4, "mean_absolute_difference_in_changes_between_members_as_percent_of_their_mean_size": 12.4}, "LDA against r²SCAN+rVV10": {"on_each_member's_sign": {"agree": 7, "disagree": 0}, "on_each_pair's_order": {"agree": 10, "disagree": 2, "too_close_to_tell": 9}, "mean_difference": -0.814, "mean_absolute_difference_as_percent_of_the_mean_size": 1.9, "mean_absolute_difference_in_changes_between_members_as_percent_of_their_mean_size": 77.1}, "r²SCAN against r²SCAN+rVV10": {"on_each_member's_sign": {"agree": 6, "disagree": 0}, "on_each_pair's_order": {"agree": 13, "disagree": 0, "too_close_to_tell": 2}, "mean_difference": 1.13, "mean_absolute_difference_as_percent_of_the_mean_size": 1.7, "mean_absolute_difference_in_changes_between_members_as_percent_of_their_mean_size": 35.1}}}]}